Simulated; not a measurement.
{"material": "amorphous B₆₈N₃₂ at 3.021 g/cm³", "nominal_atomic_percent": {"B": 68.0, "N": 32.0}, "how_its_cells_were_made": "Learned potentials (NEPs) cooled 6 melts of about 100 atoms (starting temperature 4500 to 4800 K) at 9.9 to 42 K/ps, at the stated density. Of several coolings of each, the amorphous one of lowest energy was annealed by the learned potential PET-MAD. The amorphous ones were 4 from NEP89. VASP, in r²SCAN+rVV10 without spin, then relaxed each glass's atoms at 0 K. Springs hindered gas molecules from forming while it was hot. The density is an input. So fast a quench leaves far more dangling bonds than a real film has, and the composition may really crystallise or unmix.", "cell": "Number 4 of 4. One cell's values scatter about the glass's.", "atoms_in_the_cell": {"B": 68, "N": 32}, "structure": {"method": "A learned potential's quench, last relaxed in r²SCAN+rVV10 by our DFT code.", "cubic_cell_side_angstrom": 8.664, "positions_angstrom": {"B": [[6.63, 6.21, 5.53], [3.91, 4.89, 1.21], [2.27, 2.75, 6.79], [7.97, 4.22, 2.14], [2.2, 6.43, 2.3], [1.8, 5.88, 0.78], [1.8, 2.4, 5.0], [6.79, 0.38, 8.48], [8.48, 3.25, 6.19], [4.61, 5.81, 7.46], [1.57, 8.06, 2.09], [0.86, 7.42, 0.5], [6.28, 4.05, 4.39], [6.86, 3.22, 3.02], [0.39, 3.37, 4.65], [2.95, 0.67, 1.88], [0.03, 4.17, 0.54], [2.51, 6.04, 5.77], [5.9, 3.87, 6.05], [4.7, 8.58, 2.94], [4.21, 7.75, 5.53], [7.79, 7.62, 6.55], [4.71, 3.24, 8.12], [7.33, 8.26, 2.07], [8.12, 1.29, 6.47], [4.61, 2.62, 6.21], [3.07, 7.83, 7.56], [3.62, 1.51, 7.3], [1.89, 3.93, 4.31], [2.34, 4.3, 7.74], [1.51, 0.84, 3.04], [3.26, 4.95, 4.59], [2.31, 3.31, 1.17], [0.52, 4.52, 3.33], [1.97, 1.34, 7.74], [0.97, 8.45, 5.12], [0.63, 2.49, 7.36], [6.13, 3.85, 1.49], [7.04, 0.02, 4.43], [5.06, 0.71, 0.66], [3.82, 7.33, 0.5], [3.4, 0.71, 4.47], [5.99, 1.39, 6.16], [2.32, 4.84, 3.04], [0.14, 6.62, 4.47], [7.14, 2.75, 8.02], [8.48, 2.81, 3.12], [1.38, 0.54, 0.46], [2.69, 1.79, 0.62], [3.14, 3.32, 5.3], [4.57, 3.7, 4.43], [5.22, 5.08, 3.51], [0.19, 5.43, 6.91], [5.47, 8.36, 6.37], [0.1, 8.5, 2.82], [6.13, 1.25, 1.8], [0.08, 1.47, 1.0], [5.72, 7.87, 7.95], [4.39, 0.91, 5.89], [1.74, 6.74, 7.91], [2.67, 6.92, 3.8], [4.3, 2.74, 2.99], [1.31, 8.33, 7.58], [5.88, 6.24, 1.22], [7.49, 2.69, 4.49], [7.75, 5.78, 3.11], [6.79, 4.72, 7.68], [7.98, 6.76, 0.31]], "N": [[4.21, 1.86, 8.66], [1.63, 7.0, 4.87], [6.59, 7.76, 5.57], [8.51, 2.74, 0.01], [3.22, 3.84, 2.14], [5.14, 6.7, 8.66], [5.26, 5.09, 1.92], [6.49, 5.61, 4.12], [8.46, 8.15, 4.2], [8.16, 6.2, 5.87], [5.73, 2.63, 2.27], [7.16, 6.73, 1.7], [6.1, 3.67, 0.01], [3.87, 4.54, 8.22], [6.88, 1.42, 7.43], [7.17, 1.4, 5.17], [7.25, 7.65, 7.95], [7.4, 0.78, 1.08], [6.2, 0.09, 3.08], [3.62, 6.81, 6.53], [1.55, 4.4, 0.47], [3.82, 1.3, 3.14], [5.8, 5.37, 6.64], [7.2, 3.61, 6.76], [0.28, 8.62, 6.47], [8.07, 5.31, 8.23], [3.19, 6.17, 1.22], [1.87, 0.91, 4.54], [3.86, 7.77, 4.09], [1.67, 5.51, 6.97], [4.13, 8.43, 1.47], [0.45, 1.65, 2.51]]}}, "density": {"method": "It's an input.", "g_per_cm3": 3.02}, "pressure": {"method": "The static pressure at that density, in r²SCAN+rVV10 by our DFT code.", "known_error": "It was within 1.5 GPa of VASP's in 19 films. It depends on the quench, and isn't a prediction of a deposited film's stress.", "caution": "Some of these results are doubtful; see the notes after them.", "gpa": 10.9, "notes_on_the_results": {"caution": ["At this density the quenched network is strongly compressed, so the values below aren't those of a film that is free of stress."]}}, "thermal_conductivity": {"method": "Calculated by the harmonic theory of Allen and Feldman, in r²SCAN+rVV10 without spin, by our plane-wave PAW DFT code. That relaxed the cell's atoms again at its volume, to 0.003 eV/Å, and found its force constants by perturbation theory, at 500 eV and the k-point (¼, ¼, ¼). They were interpolated to 4×4×4 wavevectors, with the long-ranged forces of the Born charges. A mode's diffusivity sums its couplings to the others by the heat flux, and we gave that sum's delta function a Gaussian's standard deviation of 2.5 meV, which is four spacings of the lower half of the modes. The modes have Bose–Einstein statistics, and the structure is frozen at every temperature. Anharmonicity, the long free paths of sound waves, any electrons' heat and a film's interfaces are left out.", "known_error": "It failed its check, and can read far too low. For 17 films of silicon nitride, silicon and carbon at room temperature, it gave a median 0.7 of the measured value, and 0.4 to 1.0 for eight in ten. It told them apart no better than one constant does. Hydrogenated silicon came out at a third of the measured value, and a bulk diamond-like carbon at under a tenth. Three carbon films read 0.8 to 1.5 at room temperature, and 0.4 to 0.9 at 100 K.", "cautions": ["Some of these results are doubtful; see the notes after them."], "at_300_k_w_per_m_k": 2.12, "along_x_y_and_z_at_300_k_w_per_m_k": [2.17, 1.98, 2.2], "by_temperature_w_per_m_k": {"100 K": 0.48, "150 K": 0.935, "200 K": 1.39, "250 K": 1.79, "300 K": 2.12, "400 K": 2.6, "500 K": 2.9, "600 K": 3.1}, "notes_on_the_results": {"cautions": ["In this cell, halving or doubling the Gaussian changes the value at 300 K by 12%.", "In this cell, halving or doubling the Gaussian changes the value at 100 K by 35%."]}}, "dielectric_response": {"method": "Perturbation theory in r²SCAN+rVV10 by our DFT code, on a shifted 2×2×2 mesh, with the ions' part from the harmonic modes at Γ. One soft mode can dominate that part in a cell.", "known_error": "These weren't checked against measurements, and defect levels in a quenched cell's gap can inflate them. In 16 cells the electronic constant was a median 7% above that of a method in VASP, and the static one 11%.", "electronic_dielectric_constant": 9.2, "static_dielectric_constant": 15.5, "mean_born_charges_e": {"B": 1.04, "N": -2.2}}, "notes_on_the_results": {"remarks": ["2 of the 6 melts ended with crystallites or stacked layers, and are left out."]}, "run_times": ["r²SCAN+rVV10 relaxation, perturbation theory with a field and Allen–Feldman sums in our DFT code (100 atoms): 346 s on 16 vCPUs (AMD EPYC)."]}